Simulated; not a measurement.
{"formula": "Na2MgThS4", "space_group": "P2/m", "property": "effective masses", "method": {"name": "r²SCAN without spin–orbit coupling or phonons, as the bare bands' conductivity masses, averaged over each edge's carriers at 300 K", "program": "The DFT code and BoltzTraP2 26.3.1", "known_error": "We have no test on the bands of thorium, whose masses depend strongly on the functional."}, "notes": ["A carrier's mass is the harmonic mean over directions.", "The distance to the next band is the least at one k-point, among the states within 0.1 eV of the edge.", "In reality an actinide's 5f bands are much changed by spin–orbit coupling and by correlation, which are left out, so the figures for any edge that is made of them are only a rough guide.", "Coordinates of k are in the reciprocal axes of the conventional cell.", "The remaining notes are on the crystal's structure and ground state.", "The gap in r²SCAN is typically 20 to 30% too narrow, by our tests."], "structure": {"cell": {"a": 6.741, "b": 4.034, "c": 7.019, "beta": 108.99}, "sites": [["Na", "1a", 0, 0, 0], ["Na", "1e", 0.5, 0.5, 0], ["Mg", "1f", 0, 0.5, 0.5], ["Th", "1g", 0.5, 0, 0.5], ["S", "2m", 0.231, 0, 0.721], ["S", "2n", 0.249, 0.5, 0.267]], "relaxed_in": "r²SCAN", "starting_structure": "a calculated one from the Alexandria database"}, "values": {"electron_mass_mₑ": 1.0, "electron_masses_by_direction_mₑ": {"along [101]": 0.65, "along b": 0.76, "at 3° from [10−1]": 6.6}, "electron_density_of_states_mass_mₑ": 1.4, "effective_density_of_conduction_states_at_300_K_per_cm3": 4e+19, "conduction_bottom_at": "Γ", "distance_to_the_next_conduction_band_eV": 0.97, "hole_mass_mₑ": 1.6, "hole_masses_by_direction_mₑ": {"at 17° from [101]": 0.77, "at 14° from [10−1]": 2.1, "along b": 7.1}, "hole_density_of_states_mass_mₑ": 2.8, "effective_density_of_valence_states_at_300_K_per_cm3": 1.2e+20, "valence_top_at": "zone-boundary point k = (0, 0.5, 0)", "distance_to_the_next_valence_band_eV": 0.08}, "ground_state": {"method": "r²SCAN", "program": "dft", "energy_above_hull_meV_per_atom": 40, "magnetic_order": "none"}, "run_times": {"this_property": ["r²SCAN single point with band energies (8 atoms, 54 k-points, bands at 90 k-points): 13 s on 4 vCPUs (Intel Xeon).", "r²SCAN single point with band energies, 4 runs (8 atoms, 54 k-points): from 7 s (bands at 298 k-points) to 12 s (bands at 320 k-points) on 16 vCPUs (Intel Xeon), summing to 34 s.", "BoltzTraP2, band interpolation and Boltzmann transport (8 atoms, 6 bands, 610 irreducible k-points): 6 s on 4 vCPUs (AMD EPYC).", "Together these used 10 vCPU-minutes."]}}